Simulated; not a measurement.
{"formula": "Y7Ni16", "space_group": "I-42m", "property": "electric field gradients and quadrupole couplings", "method": {"name": "r²SCAN", "program": "our DFT code", "known_error": "In our tests on 74 crystals, none a known magnet or with a U, 83 quadrupole couplings lay typically 10% from the measured ones, but small ones can be far off, and in four salts with nearly degenerate d orbitals Fe's Mössbauer splittings were mostly 1.6 to 3 times too large."}, "notes": ["The gradients are for atoms at rest. Vzz is the tensor's principal value of largest size. A coupling is the size of eQVzz/h, for the isotope's tabulated quadrupole moment Q (Stone, IAEA, INDC(NDS)-0833, 2021). A site's number counts its element's sites in the structure's order.", "The gradients are those of the magnetic state, whose order, uneven filling of the orbitals or slight distortion can give a site a gradient or an asymmetry that the structure's symmetry forbids. Where it makes a site's atoms differ, the largest is given. An NQR line leaves out the hyperfine field of that order, which would split it."], "caution": "Some of these results are doubtful; see the notes after them.", "structure": {"cell": {"a": 7.083, "c": 14.08}, "sites": [["Y", "2a", 0, 0, 0], ["Y", "4d", 0, 0.5, 0.25], ["Y", "8i", 0.1983, 0.1983, 0.398], ["Ni", "8i", 0.1196, 0.1196, 0.1874], ["Ni", "8i", 0.1381, 0.1381, 0.6975], ["Ni", "16j", 0.114, 0.366, 0.0668]], "relaxed_in": "r²SCAN", "starting_structure": "a guess, made by putting other elements into another crystal's structure, and relaxing or resizing it with learned potentials"}, "values": {"sites": {"Y1": {"Vzz_1e21_V_per_m2": -0.64, "asymmetry": 0.0}, "Y2": {"Vzz_1e21_V_per_m2": 0.57, "asymmetry": 0.0}, "Y3": {"Vzz_1e21_V_per_m2": 6.72, "asymmetry": 0.05}, "Ni1": {"Vzz_1e21_V_per_m2": 1.35, "asymmetry": 0.93, "Vzz_axis": "at 55° to its shortest bond (to Ni)", "isotope": "61Ni", "quadrupole_coupling_size_MHz": 5.27, "highest_NQR_line_MHz": 2.99}, "Ni2": {"Vzz_1e21_V_per_m2": -5.82, "asymmetry": 0.17, "Vzz_axis": "at 36° to its shortest bond (to Ni)", "isotope": "61Ni", "quadrupole_coupling_size_MHz": 22.8, "highest_NQR_line_MHz": 11.5}, "Ni3": {"Vzz_1e21_V_per_m2": -5.37, "asymmetry": 0.06, "Vzz_axis": "at 36° to its shortest bond (to Ni)", "isotope": "61Ni", "quadrupole_coupling_size_MHz": 21.0, "highest_NQR_line_MHz": 10.5}}}, "ground_state": {"method": "r²SCAN", "program": "our DFT code", "energy_above_hull_meV_per_atom": 1, "magnetic_order": "ferromagnetic", "kind_of_order_is_decided_in_this_method": false}, "notes_on_the_results": {"notes": ["By Löwdin's projections, Ni1's d orbitals hold 8.86 electrons, and dxy + dx²−y² − (dxz + dyz)/2 − dz² is −0.07, with z along the axis of Vzz; Ni2's d orbitals hold 8.89 electrons, and dxy + dx²−y² − (dxz + dyz)/2 − dz² is +0.06, with z along the axis of Vzz; Ni3's d orbitals hold 8.89 electrons, and dxy + dx²−y² − (dxz + dyz)/2 − dz² is +0.06, with z along the axis of Vzz. These counts move charge from anions to cations, so they compare only between sites with like neighbours, and to about 0.03 electron. A positive imbalance makes Vzz more positive, but uneven p orbitals, which aren't counted, often outweigh it.", "The gradient at Ni1, Ni2 and Ni3 is less sure than the known error says. In our repeats of gradients over 0.3 × 10²¹ V/m² that passed our other checks, our DFT code's and VASP's sizes differed by over a quarter at 17 of 48 sites of Ni and 12 of 44 of Ir, against 4% of all others.", "At Y1, Y2 and Y3, a coarser mesh of k-points may change the gradient by up to a quarter, or by 0.04 × 10²¹ V/m² where it is small.", "Where the asymmetry is near 1, Vzz's sign and axis say little.", "The remaining notes are on the crystal's structure and ground state.", "The magnetic order is undecided, since the lowest states are too close to rank with confidence. DFT often gives a metal weak moments that the real one lacks, so this one's may not be real."]}, "run_times": {"this_property": ["Our DFT code, r²SCAN single point with electric field gradients, 2 runs (23 atoms, spin-polarised): 4.7 min (245 k-points) and 14 min (600 k-points) on 16 vCPUs (Intel Xeon).", "Our DFT code, r²SCAN single point (23 atoms, 245 k-points, spin-polarised): 6.1 min on 16 vCPUs (Intel Xeon).", "Together these used 6.6 vCPU-hours."]}}